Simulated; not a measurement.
{"formula": "RbHTe", "space_group": "Amm2", "property": "orbital make-up of the electronic states", "method": {"name": "r²SCAN+rVV10, with Löwdin's projections of the states", "program": "our DFT code", "known_error": "In our tests on 61 crystals, our DFT code and VASP agreed within 0.05 eV on a centre and 1 point on a share nine times in ten, but another choice of orbitals often changes a share by 10 to 60% of itself, and typically moves a centre by 0.1 eV, or by 0.3 for an early metal's d and 0.7 for a metal's p."}, "notes": ["Our DFT code projects the states on free atoms' orbitals, made orthogonal by Löwdin's method, and our own script averages over energy, so counts and shares are approximate.", "A shell's centre is the mean energy of the middle 80% of its filled states, over all its element's atoms, and its marks are the means around their 10% and 90% points. Its count includes its share of the bonds, so a formally empty shell has one too.", "Energies are from the valence-band top, and states are counted down to −12 eV, or −17 for Rb 4p, Te 5s and Te 5p. A shell may have gaps between its marks, so its centre is a mean and needn't be a level. Weight in a distant band can pull a mark far out, and the centre too.", "The shares of the highest filled and the lowest empty state are means over any states that are degenerate with them. Those within 0.3 eV can differ, since a flatter band nearby can outweigh that state.", "The rest of the states lies in shells that aren't named, such as most elements' outer s, or in no orbital, as between the atoms. Most metals' empty p shells aren't projected on, so their neighbours' counts and shares take in part of that weight.", "These states are calculated without spin–orbit coupling, which would split Rb 4p and Te 5p.", "The remaining notes are on the crystal's structure and ground state.", "Without spin–orbit coupling, a narrow gap in r²SCAN+rVV10 of a compound of Sb, Te, Hg or Tl can be too wide as well as too narrow.", "With spin–orbit coupling a gap in r²SCAN+rVV10 is usually too narrow, so it needn't be nearer the real one than the gap without."], "caution": "The crystal's structure or ground state is in some doubt; see the notes after the results.", "values": {"filled_shells": {"Rb 4p": {"electrons_per_atom": 6.0, "centre_eV": -11.28, "lower_mark_eV": -11.5, "upper_mark_eV": -10.9}, "H 1s": {"electrons_per_atom": 1.0, "centre_eV": -7.29, "lower_mark_eV": -7.4, "upper_mark_eV": -6.9}, "Te 5s": {"electrons_per_atom": 1.8, "centre_eV": -10.13, "lower_mark_eV": -11.8, "upper_mark_eV": -8.5}, "Te 5p": {"electrons_per_atom": 4.8, "centre_eV": -1.5, "lower_mark_eV": -3.6, "upper_mark_eV": -0.3}}, "shares_within_0.3_eV_of_the_valence_band_top_percent": {"Te 5p": 96, "the rest": 3}, "shares_within_0.3_eV_of_the_conduction_band_bottom_percent": {"Te 5p": 85, "Te 5s": 9, "H 1s": 1, "the rest": 5}, "shares_of_the_highest_filled_state_percent": {"Te 5p": 98, "the rest": 2}, "shares_of_the_lowest_empty_state_percent": {"Te 5p": 83, "Te 5s": 10, "H 1s": 2, "the rest": 5}}, "structure": {"cell": {"a": 6.424, "b": 5.845, "c": 10.003}, "sites": [["Rb", "2a", 0, 0, 0], ["Rb", "2b", 0.5, 0, 0.3294], ["H", "4d", 0, 0.0644, 0.3034], ["Te", "4c", 0.2807, 0, 0.6645]], "relaxed_in": "r²SCAN+rVV10", "starting_structure": "a calculated one from the Alexandria database"}, "ground_state": {"method": "r²SCAN+rVV10", "program": "our DFT code", "energy_above_hull_meV_per_atom": 10, "magnetic_order": "none"}, "notes_on_the_results": {"notes": ["The highest energy at which Rb 4p holds most of the states is −10.48 eV, and the next band begins 0.90 eV above that.", "The remaining notes are on the crystal's structure and ground state.", "Learned potentials relaxed some other structures of this formula and put them higher, and DFT didn't calculate them, so one may still be lower."]}, "run_times": {"this_property": ["Our DFT code, r²SCAN+rVV10 single point with density of states (6 atoms, 180 k-points, 1,089-point k-mesh for the density of states): 9 s on 16 vCPUs (AMD EPYC)."]}}